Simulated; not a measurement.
{"formula": "ZrPt4In", "space_group": "Cmcm", "property": "optical response and colour of a metal", "method": {"name": "r²SCAN", "program": "dft", "known_error": "In our tests on 21 metals, its reflectance near 633 nm missed the measured one by 4 percentage points in the median, but by 19 to 28 in copper, TiN and AuAl₂, and in an earlier test by 38 in VN."}, "notes": ["The spectrum is that of independent particles, without local fields or spin–orbit coupling. The free electrons' damping isn't calculated, but taken as 0.1 eV. The transitions between bands are smeared by 0.1 eV, and their lifetimes, which would smooth peaks and dips, are left out.", "A reflectance is a flat surface's at normal incidence, and the colour is that of its mirror reflection in daylight. They and ε are means over polarisations. The film is free-standing and has that mean ε, and the sunlight is AM1.5G. The sphere is far smaller than the wavelength, and a value for a range is a mean over photon energy.", "The lowest plasmon is taken as the first energy at which ε₁ rises through zero with an ε₂ under 2, or under 5 if that zero is sharp. The strongest peak of energy loss can lie far higher. Over 8 eV ε₁ often grazes zero, so the plasmon can be many eV wide, and another zero could have counted. Its energy hasn't been tested against measurement."], "structure": {"cell": {"a": 4.018, "b": 18.914, "c": 5.601}, "sites": [["Zr", "4c", 0, 0.4198, 0.25], ["Pt", "4a", 0, 0, 0], ["Pt", "4c", 0, 0.5721, 0.25], ["Pt", "8f", 0, 0.1495, 0.0029], ["In", "4c", 0, 0.7285, 0.25]], "relaxed_in": "r²SCAN", "starting_structure": "a calculated one from the Alexandria database"}, "values": {"unscreened_plasma_energy_of_free_electrons_eV": 3.46, "least_unscreened_plasma_energy_over_polarisations_eV": 2.65, "polarisation_of_plasmon_and_onset": "along b", "lowest_plasmon_eV": 12.5, "interband_onset_eV": null, "reflectance_percent": {"450 nm": 56, "550 nm": 53, "633 nm": 55, "650 nm": 55}, "permittivity_at_633_nm": {"ε1": 8.4, "ε2": 25}, "interband_ε2": {"0.5 eV": 35, "0.75 eV": 29, "1 eV": 25, "1.25 eV": 27, "1.5 eV": 27, "2 eV": 24, "3 eV": 22, "5 eV": 9.0}, "colour_CIELAB": {"L*": 78, "a*": 2, "b*": -2, "C*": 3}, "sunlight_absorbed_by_an_opaque_piece_percent": 45, "daylight_through_a_10_nm_film_percent": 18, "width_of_hyperbolic_range_eV": 0.0, "absorption_of_a_small_sphere_in_water_um2_per_um3": {"400 to 700 nm": 9.5, "700 to 1350 nm": 3.5}, "mean_interband_ε2_from_800_to_2500_nm": 28}, "ground_state": {"method": "r²SCAN", "program": "dft", "energy_above_hull_meV_per_atom": 58, "magnetic_order": "none"}, "notes_on_the_results": {"notes": ["The free electrons' plasma energy is 3.46 eV (3.5 along a, 4.1 along b and 2.7 along c). The plasmon is given for light polarised along b, where the crystal conducts best. That polarisation's ε₁ first rises through zero at 0.78 eV, but with an ε₂ of 44 that is too damped to count as a plasmon. The lowest zero that is sharp, or has little loss, is the plasmon at 12.50 eV.", "For light polarised along b, the ε₂ of the transitions between bands is already over 1 at 0.3 eV, the lowest energy that is looked at, so no onset is given. A clear window, in which it stays under 1 just above the plasmon, is looked for only where the plasmon lies under 5 eV.", "At 633 nm, by axis, ε is 12 + 27i along a, −1.8 + 23i along b and 15 + 25i along c. Depending on the polarisation, it reflects 54% along a, 57% along b and 52% along c, a contrast of 5 points.", "The absorption of a small sphere of it in water has no strong, clear peak between 0.5 and 5 eV, but rises to 59 μm² per μm³ by 5 eV. The sphere's plasmon needs ε₁ near −3.5 and a small ε₂.", "From 0.35 eV to 0.77 eV, ε₁ is negative for one polarisation and positive for another, and that is the widest of several such stretches. But to count as hyperbolic it has to be larger in size than ε₂ in both, and no such range is 0.05 eV wide. Within that stretch it comes nearest at 0.51 eV, where ε is −10 + 40i along a, −16 + 56i along b and 9.3 + 35i along c."]}, "run_times": {"this_property": ["r²SCAN single point with independent-particle optics (12 atoms, 336 k-points, 168-point k-mesh for the optics, 211 bands, k·p interpolation between the k-points): 4.5 min on 4 vCPUs (Intel Xeon)."]}}